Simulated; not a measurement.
{"formula": "Mg14AgIn", "space_group": "P4/mmm", "property": "plasma frequency and Fermi velocity", "method": {"name": "r²SCAN", "program": "The DFT code and BoltzTraP2 26.3.1", "known_error": "In our tests on 28 metals, its plasma frequencies missed the measured ones by 13% in the median and were mostly too high, most of all in the magnets Fe and FeSn, at 1.7 and 2.6 times the measured."}, "notes": ["BoltzTraP2 interpolated the bands from 6930 irreducible k-points. The sums over the Fermi surface are at 300 K, without spin–orbit coupling. The plasma frequency is Drude's, unscreened. All electrons are taken to have one mean free path λ, which isn't calculated. Correlations that make electrons heavier are left out."], "values": {"plasma_frequency_eV": 6.61, "rms_fermi_velocity_1e5_m_per_s": 9.83, "resistivity_times_mean_free_path_1e-16_ohm_m2": 11.6, "lowest_plasma_frequency_eV": 6.5, "highest_plasma_frequency_eV": 6.82, "resistivity_times_mean_free_path_along_best_axis_1e-16_ohm_m2": 11.0, "resistivity_times_mean_free_path_along_worst_axis_1e-16_ohm_m2": 11.9}, "structure": {"cell": {"a": 6.378, "c": 8.604}, "sites": [["Mg", "1a", 0, 0, 0], ["Mg", "1c", 0.5, 0.5, 0], ["Mg", "2e", 0, 0.5, 0.5], ["Mg", "2f", 0, 0.5, 0], ["Mg", "8r", 0.2457, 0.2457, 0.26], ["Ag", "1b", 0, 0, 0.5], ["In", "1d", 0.5, 0.5, 0.5]], "relaxed_in": "r²SCAN", "starting_structure": "a calculated one from the Alexandria database"}, "ground_state": {"method": "r²SCAN", "program": "dft", "energy_above_hull_meV_per_atom": 34, "magnetic_order": "none"}, "notes_on_the_results": {"notes": ["The plasma frequency is 6.50 eV in the ab plane and 6.82 along c, with a root mean square of 6.61. On their own k-mesh, these sums have 0.38 states per eV and atom at the Fermi level.", "The resistivity times λ is 11.9 × 10⁻¹⁶ Ω m² in the ab plane and 11.0 along c, with a harmonic mean of 11.6."]}, "run_times": {"this_property": ["r²SCAN single point with band energies, 18 runs (16 atoms, 150 k-points): from 7 s (bands at 30 k-points) to 53 s (bands at 1,386 k-points) on 16 vCPUs, summing to 9.8 min.", "BoltzTraP2, band interpolation and Boltzmann transport, 6 runs (16 atoms, 8 bands): from 10 s (72 irreducible k-points) to 58 s (2,541 irreducible k-points) on 4 vCPUs (AMD EPYC), summing to 1.9 min.", "BoltzTraP2, band interpolation and Boltzmann transport (16 atoms, 8 bands, 6,930 irreducible k-points): 4.7 min on 32 vCPUs (AMD EPYC).", "Together these used 5.2 vCPU-hours."]}}